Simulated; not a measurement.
{"fragment": "CHC", "formula": "C2H", "face": "CoAl(110)", "about": "Part of a network of reactions for the thermal atomic layer deposition of CoAl on itself. The slab was cut from the crystal at rev-vdW-DF2's lattice (a = 2.839 Å), and is 6.2 Å thick, with its lowest 50% of atoms held and Al and Co outermost. It's the face that NiAl and RhAl have lowest in rev-vdW-DF2, and its surface energy is 5% above that of CoAl's own lowest, (210), at the middle of the film's range of chemical potentials. In rev-vdW-DF2's tests of this slab with Cl, CO and an adatom, a finer k-mesh than the energies' moved an energy of adsorption by up to 0.02 eV (0.8%), a wider cell (where the site was the same) by 0.006 eV (0.3%), and more held layers by 0.04 eV (1.9%), where the percentages are of those energies' mean size. The clean slab has no moment in rev-vdW-DF2, but r²SCAN+rVV10 has a magnetic state that is 41 meV an atom lower, which isn't used.", "method": "Plane-wave PAW DFT. rev-vdW-DF2 made the structures and vibrations, from starts that learned potentials proposed, and r²SCAN+rVV10, optB88-vdW and RPBE are single points on those structures. optB88-vdW is close kin to rev-vdW-DF2, so their agreement shows little, and RPBE has no dispersion, so it binds large fragments too weakly. A star marks what is adsorbed. Each fragment is alone in its cell on a clean face, where a film that grows is crowded and rough. Energies are electronic, with no zero-point energy unless they say so. The slab is Al32Co32, with its lowest 32 atoms held, in a cell of 0.91 nm² by 22.5 Å, with a dipole correction. Its k-mesh is 2×2 shifted for structures and 3×3 shifted for energies, which are extrapolated from a Gaussian smearing of 0.2 eV. Each energy had a search for lower electronic states. rev-vdW-DF2's also tested for a magnet, and the other methods have spin only where it found one. Free molecules and solids were relaxed in rev-vdW-DF2 too, in cells and meshes of their own, and each method has one cutoff for them and the slab. Atoms count as bonded within 1.22 times the sum of their covalent radii plus 0.1 Å, and hollows of different stacking aren't told apart. Wavenumbers are with the slab held still, so by the reduced mass the stretch of a bond to one of its atoms is too low, by up to about half where that atom is much the lighter.", "search": "The learned potential PET-MAD relaxed 40 starts, which were made by docking it at random sites. It then tried 16 changes to the lowest. Another learned potential relaxed 96 more starts. DFT relaxed 3 of the proposed structures.", "known_errors": ["Against 9 binding energies of H, O and small molecules on Ru, Rh and Ir, derived from measurements, the mean absolute error was 0.33 eV (29% of the mean size) in rev-vdW-DF2, 0.49 (43%) in r²SCAN+rVV10, 0.33 (29%) in optB88-vdW and 0.29 (25%) in RPBE. In rev-vdW-DF2, all of them were too strong. RPBE's error is mostly that of NH₃ and two alkanes, which it binds too weakly or not at all. In rev-vdW-DF2, 7 differences between them of over 0.2 eV (0.61 on average) were 25% off, and 100% had the right sign. So rev-vdW-DF2 missed our pass mark (0.2 eV and 25%, with differences under 50% off and 85% right in sign). Trends between faces are barely tested. No measured case had a halogen, a precursor or a large ligand, or was on Mo or a compound.", "A random 75 early fragments were searched again, about three times as hard and from another seed. In rev-vdW-DF2 that found a state over 0.1 eV lower (3% of a mean formation energy) in 6 of them, by at most 0.8 eV. The larger ones among them had had about 50 to 65 starts on PET-MAD, where later ones have 112."], "formation_energy_eV": {"reaction": "2 CH4(g) → CHC* + 3.5 H2(g)", "rev-vdW-DF2": 2.43, "r²SCAN+rVV10": 2.58, "optB88-vdW": 2.46, "RPBE": 3.15, "range": "0.72 eV, 27% of their mean size (0.15 eV without RPBE)", "signs": "agree"}, "in_rev-vdW-DF2": {"bonded": "C to 1 Al and 2 Co (×2)", "bonds_to_the_slab_Å": {"C1–Al(s)": [1.9], "C1–Co(s)": [2.0, 2.0], "C2–Co(s)": [2.08, 2.08], "C2–Al(s)": [2.14]}, "own_bonds_Å": {"C1–C2": 1.34, "C2–H3": 1.1}, "bader_charge_e": -1.48, "bader_charges_e": {"C1": -0.9, "C2": -0.67, "H3": 0.1}, "work_function_eV": {"clean": 5.0, "with_it": 4.88}, "d_band_centre_of_the_bonded_atoms_when_clean_eV": -0.72, "largest_move_of_a_slab_atom_Å": 0.28, "wavenumbers_cm-1": "247 319 341 448 480 729 918 1469 3025", "poses_and_their_eV_above_it_on_the_structures_mesh": [["C to 1 Al and 2 Co (×2)", 0.0], ["C to 1 Al and 2 Co; C to 1 Al and 1 Co", 0.0], ["C to 2 Al and 1 Co (×2)", 0.35]], "structure_Å": "C1 0.00 0.00 1.20; C2 -1.08 0.77 1.41; H3 -1.54 1.09 2.35; Al(s) 1.26 -0.89 0.09; Co(s) -1.38 -0.62 -0.11; Co(s) 0.13 1.51 -0.11; Al(s) -2.36 1.67 -0.05"}, "run_times": ["a search for a fragment's poses with the learned potential PET-MAD (67 atoms): 91 s on 16 vCPUs (AMD EPYC).", "relaxations with a learned potential, and not DFT (67 atoms): 10 s on one shared H100.", "rev-vdW-DF2 relaxation of a slab, 4 runs (64 to 67 atoms): 17 to 44 s each on 16 vCPUs (AMD EPYC).", "rev-vdW-DF2 single point on a slab, with a search for lower electronic states, 4 runs (64 to 67 atoms): 11 to 470 s each on 16 vCPUs (AMD EPYC).", "r²SCAN+rVV10 single point on a slab, with a search for lower electronic states, 2 runs (64 to 67 atoms): 62 to 147 s each on 16 vCPUs (AMD EPYC).", "optB88-vdW single point on a slab, with a search for lower electronic states, 2 runs (64 to 67 atoms): 23 to 36 s each on 16 vCPUs (AMD EPYC).", "RPBE single point on a slab, with a search for lower electronic states, 2 runs (64 to 67 atoms): 15 to 30 s each on 16 vCPUs (AMD EPYC).", "rev-vdW-DF2 force constants of an adsorbate by finite differences in the DFT code (67 atoms): 215 s on 16 vCPUs (AMD EPYC)."]}